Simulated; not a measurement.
{"formula": "BaNiSbH2", "space_group": "P6_3/mmc", "property": "band gap", "method": {"name": "HSE06, without phonons or spin–orbit coupling, but for the values that name the coupling", "program": "dft", "known_error": "In our tests HSE06 closed several narrow gaps, of up to 0.3 eV, and an optical one of 0.75 eV. A zero can also be false where the real crystal has a lower symmetry."}, "structure": {"cell": {"a": 4.489, "c": 9.857}, "sites": [["Ba", "2a", 0, 0, 0], ["Ni", "2c", "1/3", "2/3", 0.25], ["Sb", "2d", "1/3", "2/3", 0.75], ["H", "4f", "1/3", "2/3", 0.0942]], "relaxed_in": "r²SCAN", "starting_structure": "a calculated one, made by putting other elements into a structure from the Materials Project or the Crystallography Open Database and relaxing it with the learned potential PET-OMat"}, "values": {"band_gap_eV": 0.0, "band_gap_with_spin_orbit_eV": 0.0}, "ground_state": {"method": "r²SCAN", "program": "dft", "energy_above_hull_meV_per_atom": 0, "band_gap_eV": 0.0, "band_gap_with_spin_orbit_eV": 0.0, "magnetic_order": "none"}, "notes_on_the_results": {"notes": ["When HSE06 is made self-consistent with spin–orbit coupling, there is still no gap."]}, "run_times": {"this_property": ["HSE06 single point with band energies (10 atoms, 108 k-points, bands at 5 k-points): 30 s on 16 vCPUs (Intel Xeon).", "HSE06 single point (10 atoms, 108 k-points): 18 s on 16 vCPUs (Intel Xeon).", "r²SCAN+SOC single point with band energies (10 atoms, 256 k-points, with a search for the band edges over many further k-points): 12 s on 16 vCPUs (Intel Xeon).", "HSE06+SOC single point with band energies (10 atoms, 108 k-points, bands at 2 k-points): 6.1 min on 16 vCPUs (Intel Xeon).", "Together these used 1.9 vCPU-hours."]}}